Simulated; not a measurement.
{"formula": "BaZnP2O7", "space_group": "P-1", "property": "the electronic and static permittivities, Born charges and optical vibrations at Γ", "method": {"name": "the dielectric response, starting from the crystal as relaxed in BLYP", "program": "our DFT code", "run_in": "BLYP", "as_run": ["Our DFT code calculated the response to a field and the vibrations at Γ by perturbation theory in BLYP, for the relaxed crystal."], "by_quantity": ["birefringence: BLYP, of the electrons alone, at long wavelengths; in size", "refractive index: BLYP, of the electrons alone, at long wavelengths"], "in_general": "Perturbation theory gives the electronic permittivity and, except in most magnets, the Born charges. Where it can't take the ground state's functional, another stands in. Harmonic vibrations give the ions' part. Against measurements, r²SCAN's electronic permittivity was typically 5% off (HSE06's 2%), at worst 31% high or 66% low, and the top frequency 3%. Across 120 crystals, r²SCAN's static permittivity was typically 4% off below 20, and 21% above. Our DFT code gives the electrons' response and force constants. A repeat uses VASP. Our own scripts take slopes where runs give only forces or Berry phases, impose symmetry and sum rules, find the modes, and apply Gonze and Lee's formulas."}, "notes": ["Our DFT code calculated the response to a field and the vibrations at Γ by perturbation theory in BLYP, for the relaxed crystal."], "structure": {"cell": {"a": 5.501, "b": 7.788, "c": 7.74, "alpha": 102.88, "beta": 95.26, "gamma": 93.73}, "sites": [["Ba", "2i", 0.2023, 0.2865, 0.4329], ["Zn", "2i", 0.2215, 0.1039, 0.8774], ["P", "2i", 0.2912, 0.767, 0.2786], ["P", "2i", 0.3044, 0.6982, 0.8903], ["O", "2i", 0.0702, 0.8821, 0.2922], ["O", "2i", 0.1377, 0.8517, 0.8825], ["O", "2i", 0.2219, 0.5391, 0.7414], ["O", "2i", 0.2629, 0.6414, 0.0772], ["O", "2i", 0.2905, 0.647, 0.4093], ["O", "2i", 0.42, 0.2364, 0.0995], ["O", "2i", 0.4628, 0.1178, 0.6961]], "relaxed_in": "BLYP", "starting_structure": "a measured one from the Crystallography Open Database"}, "values": {"electronic_permittivity": 2.82, "static_permittivity": 10.0, "refractive_index": 1.68, "birefringence": 0.064, "lowest_optical_vibration_at_Γ_in_cm⁻¹": 49, "highest_vibration_at_Γ_without_the_longitudinal_shift_in_cm⁻¹": 1154, "highest_vibration_at_Γ_with_the_longitudinal_shift_in_cm⁻¹": 1184}, "notes_on_the_results": {"notes": ["Electronic permittivity ε∞, with the ions held: principal values of 2.72, 2.81 and 2.94, with a mean of 2.82. Well below the gap and above the vibrations, the mean gives a refractive index of 1.680, and the birefringence is 0.064.", "Born charges in e, as means over directions, with their range over an element's sites: Ba +2.79, Zn +2.19, P +3.39 to +3.40, O −1.74 to −1.63.", "Static permittivity, with the ions free and the cell held: principal values of 7.92, 10.7 and 11.5, with a mean of 10.0. Of the 7.20 that the ions add to the mean, 1.62 comes from the vibration at 71 cm⁻¹ (kinetic energy 61% Ba, 18% O and 12% Zn), 1.38 from that at 89 cm⁻¹ (57% O, 27% Ba and 12% P) and 0.92 from that at 125 cm⁻¹ (60% Ba, 20% O and 14% Zn). The lowest vibration that adds 0.1 or more is at 64 cm⁻¹ (40% O, 35% Ba and 21% Zn), and adds 0.48. The polar vibrations' mean frequency, weighted by what each adds and taken over inverse squares, is 98 cm⁻¹.", "Optical vibrations at Γ, without the longitudinal shift, run from 49 to 1154 cm⁻¹, and number 63. The lowest one's kinetic energy is 46% O, 23% Ba and 21% Zn, and the highest one's 57% O and 43% P. With the field that a long polar wave brings, the highest frequency in any direction is 1184 cm⁻¹."]}, "run_times": {"this_calculation": ["Our DFT code, BLYP DFPT Γ-point phonons, permittivity and Born charges with their ground state (22 atoms, 36 k-points, further k-points of its own for the field's response): 36 s on 16 vCPUs (AMD EPYC)."]}}